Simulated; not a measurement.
{"pair": "Ge–Pt", "atomic_numbers": [32, 78], "series": ["Short-range repulsion between Ge and another atom", "Short-range repulsion between Pt and another atom"], "about": "The energy of two neutral atoms as they're pushed together, over that of the separate atoms in the same method. It sets how an ion scatters and slows in plasma etching, sputtering and implantation. Each value is that of the lowest electronic state found with the nuclei at rest. A real collision can be too fast to stay in that state, and can eject electrons, and in a solid the neighbours change the last few eV.", "method": "All-electron calculations in PySCF, spin-unrestricted, with scalar relativity (spin-free X2C), Gaussian nuclei, density fitting and no spin–orbit coupling. The basis is Dyall's uncontracted all-electron triple-zeta one, to which we added even-tempered diffuse functions, and d and f functions in its gaps. It has no counterpoise correction. Of the functionals, r²SCAN is the main one, and only ωB97M-V has a term for dispersion.", "search": "At each distance r²SCAN searched the spins and the numbers of filled σ, π, δ and φ orbitals, in the like double-zeta basis, with real orbitals and the symmetry C2v. It moved one electron at a time, tried the neighbouring distances' configurations and orbitals, and tried opposite spins on the two atoms. The other methods ranked up to twelve of its configurations within 2 eV of its lowest, in that basis. Its own lowest few and each of theirs were then run in the triple-zeta basis, where each method gives its lowest. They all start from r²SCAN's orbitals, so they can miss a state that it puts higher or lacks, as where Hartree–Fock would part the two spins further, or slide into another of the same symmetry. No solution's stability was tested, so one may be a saddle point, and too high. For each free atom, up to eight within 2 eV were run in every method. A d-block atom was also run from every high-spin filling of its s and d orbitals, and of their hybrids. Under about 100 eV, Hartree–Fock then made a like search of its own for the pair, and gives the lower of its two results. MP2 and CCSD(T) weren't run on that search's states.", "correlated_methods": "CCSD(T) is unrestricted MP2 in the triple-zeta basis, plus the difference between CCSD(T) and MP2 in the double-zeta one, without its highest empty orbitals. For the pair it's the lowest over the configurations that are lowest in r²SCAN, ωB97M-V or MP2. A run with an amplitude over 0.6 has broken down, and isn't counted, for the pair or for an atom. CCSD(T) also needs the same Hartree–Fock determinant in both bases. So under 100 eV it isn't given where a jump in the difference between their MP2 correlation energies suggests otherwise, as at about 0.2% of points. MP2 and CCSD(T) correlate the outer 24 of the 110 electrons, and are given only at distances where a gap still lies between those and the rest. In MP2 tests of four heavy pairs that freeze shallow shells, that raised the repulsion by up to 4% at 20 to 110 eV, and by up to 16% at a few eV.", "formulas": "ZBL, Kr–C and Molière aren't calculations of this pair. They're the general screened Coulomb formulas that simulators of sputtering and implantation use, with the last two on Firsov's screening length, as in SDTrimSP's manual (Mutzke et al., report IPP 2019-02).", "numerical_checks": "A sample of 89 pairs was searched again, about twice as widely. Atoms with open d shells are the hardest to search, and there is one such atom in 39 of those pairs, and two in 14. Of the sample's 1845 distances, the second search was over 0.05 eV lower at 5 (at worst by 0.08 eV, for Mg–La at 2.2 Å, or 4% of its energy of 2.11 eV), and the first at 4 (at worst by 0.12 eV, for Br–Zr at 2 Å, or 7.1% of its energy of -1.67 eV). At 24 test geometries of 12 pairs, a much finer grid, exact integrals on the same density, and dropping fewer nearly dependent functions each moved r²SCAN's repulsion by at most 0.004 eV, and at most 0.7%.", "lab_check": "This sort of pair hasn't been checked against measurements, which we have only for pairs of noble gases. Pairs of noble gases missed our check against 26 curves of 14 pairs, which were fitted to the scattering of fast beams between 1954 and 1974, and mostly come from one review (Leonas, Sov. Phys. Usp. 15, 266 (1973)). At the middles of those curves, from 0.4 to 78 eV, r²SCAN's closest approach is off by a mean 5.4% (the mark was 5%, the signed mean is +3.7% and the worst 13%), CCSD(T)'s by 5.4% and the ZBL formula's by 9.7%. In its changes between pairs, of a mean 0.61 Å, r²SCAN is off by 21% (the mark was a third), with the right sign in 219 of the 222 over 0.1 Å.", "doubts": ["All the methods lack spin–orbit coupling, which is strong in Pt. In rough tests of six pairs with W, Pt, Pb or Bi (smeared r²SCAN without spin, in the double-zeta basis), it raised the repulsion by 8 to 48% at 2 to 5 eV, and moved it by up to 5% near 35 eV, and by at most 0.6% over 200 eV. So the last few eV are probably too low, and the free atom's spin needn't be the real one's."], "free_atoms_in_r²SCAN": {"Ge": {"spin": 2, "highest_filled_level_eV": -4.69}, "Pt": {"spin": 2, "highest_filled_level_eV": -5.54}}, "energies_eV": [{"distance_Å": 0.35, "r²SCAN": 8599.3, "LDA": 8580.1, "PBE0": 8594.0, "ωB97M-V": 8598.5, "Hartree–Fock": 8601.7, "ZBL": 9487.3, "Kr–C": 8592.8, "Molière": 9761.1}, {"distance_Å": 0.4, "r²SCAN": 5881.3, "LDA": 5865.9, "PBE0": 5877.6, "ωB97M-V": 5881.2, "Hartree–Fock": 5884.1, "ZBL": 6538.0, "Kr–C": 5870.2, "Molière": 6974.8}, {"distance_Å": 0.45, "r²SCAN": 4150.3, "LDA": 4137.6, "PBE0": 4147.8, "ωB97M-V": 4150.9, "Hartree–Fock": 4154.0, "ZBL": 4633.0, "Kr–C": 4118.5, "Molière": 5089.7}, {"distance_Å": 0.5, "r²SCAN": 2974.4, "LDA": 2963.7, "PBE0": 2972.8, "ωB97M-V": 2975.4, "Hartree–Fock": 2979.2, "ZBL": 3358.0, "Kr–C": 2953.9, "Molière": 3772.0}, {"distance_Å": 0.6, "r²SCAN": 1554.9, "LDA": 1547.8, "PBE0": 1554.2, "ωB97M-V": 1555.9, "Hartree–Fock": 1557.1, "ZBL": 1859.3, "Kr–C": 1601.6, "Molière": 2140.8}, {"distance_Å": 0.7, "r²SCAN": 862.5, "LDA": 857.4, "PBE0": 862.4, "ωB97M-V": 863.6, "Hartree–Fock": 864.7, "ZBL": 1085.2, "Kr–C": 915.7, "Molière": 1252.7}, {"distance_Å": 0.8, "r²SCAN": 508.4, "LDA": 504.3, "PBE0": 508.7, "ωB97M-V": 509.4, "Hartree–Fock": 511.4, "ZBL": 658.7, "Kr–C": 544.0, "Molière": 748.9}, {"distance_Å": 0.9, "r²SCAN": 311.1, "LDA": 307.5, "PBE0": 311.5, "ωB97M-V": 312.1, "Hartree–Fock": 314.8, "MP2": 313.5, "CCSD(T)": 314.1, "ZBL": 412.5, "Kr–C": 332.3, "Molière": 454.9}, {"distance_Å": 1.0, "r²SCAN": 193.7, "LDA": 190.7, "PBE0": 194.4, "ωB97M-V": 194.8, "Hartree–Fock": 197.9, "MP2": 195.4, "CCSD(T)": 196.2, "ZBL": 265.1, "Kr–C": 207.1, "Molière": 279.8}, {"distance_Å": 1.1, "r²SCAN": 120.5, "LDA": 117.9, "PBE0": 121.2, "ωB97M-V": 121.7, "Hartree–Fock": 125.1, "MP2": 121.2, "CCSD(T)": 122.2, "ZBL": 174.3, "Kr–C": 131.1, "Molière": 173.9}, {"distance_Å": 1.2, "r²SCAN": 73.8, "LDA": 71.19, "PBE0": 74.38, "ωB97M-V": 74.82, "Hartree–Fock": 78.1, "MP2": 73.57, "CCSD(T)": 74.7, "ZBL": 116.9, "Kr–C": 83.97, "Molière": 108.9}, {"distance_Å": 1.3, "r²SCAN": 43.92, "LDA": 41.65, "PBE0": 44.5, "ωB97M-V": 44.9, "Hartree–Fock": 48.4, "MP2": 43.41, "CCSD(T)": 44.5, "ZBL": 79.91, "Kr–C": 54.27, "Molière": 68.73}, {"distance_Å": 1.4, "r²SCAN": 25.03, "LDA": 23.0, "PBE0": 25.6, "ωB97M-V": 25.98, "Hartree–Fock": 29.37, "MP2": 24.37, "CCSD(T)": 25.45, "ZBL": 55.54, "Kr–C": 35.33, "Molière": 43.62}, {"distance_Å": 1.5, "r²SCAN": 13.04, "LDA": 11.19, "PBE0": 13.61, "ωB97M-V": 13.97, "Hartree–Fock": 17.3, "MP2": 12.3, "CCSD(T)": 13.37, "ZBL": 39.2, "Kr–C": 23.14, "Molière": 27.82}, {"distance_Å": 1.6, "r²SCAN": 5.443, "LDA": 3.729, "PBE0": 6.003, "ωB97M-V": 6.35, "Hartree–Fock": 9.654, "MP2": 4.676, "CCSD(T)": 5.719, "ZBL": 28.05, "Kr–C": 15.23, "Molière": 17.83}, {"distance_Å": 1.8, "r²SCAN": -2.199, "LDA": -3.721, "PBE0": -1.65, "ωB97M-V": -1.319, "Hartree–Fock": 1.941, "MP2": -2.941, "CCSD(T)": -1.975, "ZBL": 14.88, "Kr–C": 6.681, "Molière": 7.403}, {"distance_Å": 2.0, "r²SCAN": -4.73, "LDA": -6.133, "PBE0": -4.193, "ωB97M-V": -3.863, "Hartree–Fock": -0.67, "MP2": -5.361, "CCSD(T)": -4.546, "ZBL": 8.212, "Kr–C": 2.969, "Molière": 3.112}], "closest_approach": {"about": "The turning point of a head-on collision with that energy in the centre-of-mass frame, by interpolating each method's energies.", "values": [{"energy_eV": 1, "distance_Å": {"r²SCAN": 1.69, "LDA": 1.653, "PBE0": 1.705, "ωB97M-V": 1.714, "Hartree–Fock": 1.848, "MP2": 1.672, "CCSD(T)": 1.697, "ZBL": 2.784, "Kr–C": 2.272, "Molière": 2.266}, "formulas'_errors_in_%_of_r²SCAN's_distance": {"ZBL": 64.7, "Kr–C": 34.4, "Molière": 34.0}, "of_the_methods_but_Hartree–Fock": {"spread_in_%_of_r²SCAN's_distance": 3.6, "against_ZBL": "all stop the atoms closer together"}}, {"energy_eV": 3, "distance_Å": {"r²SCAN": 1.645, "LDA": 1.613, "PBE0": 1.657, "ωB97M-V": 1.664, "Hartree–Fock": 1.757, "MP2": 1.63, "CCSD(T)": 1.651, "ZBL": 2.363, "Kr–C": 1.997, "Molière": 2.009}, "formulas'_errors_in_%_of_r²SCAN's_distance": {"ZBL": 43.6, "Kr–C": 21.4, "Molière": 22.1}, "of_the_methods_but_Hartree–Fock": {"spread_in_%_of_r²SCAN's_distance": 3.1, "against_ZBL": "all stop the atoms closer together"}}, {"energy_eV": 10, "distance_Å": {"r²SCAN": 1.535, "LDA": 1.513, "PBE0": 1.542, "ωB97M-V": 1.546, "Hartree–Fock": 1.594, "MP2": 1.526, "CCSD(T)": 1.538, "ZBL": 1.932, "Kr–C": 1.702, "Molière": 1.731}, "formulas'_errors_in_%_of_r²SCAN's_distance": {"ZBL": 25.9, "Kr–C": 10.9, "Molière": 12.8}, "of_the_methods_but_Hartree–Fock": {"spread_in_%_of_r²SCAN's_distance": 2.2, "against_ZBL": "all stop the atoms closer together"}}, {"energy_eV": 30, "distance_Å": {"r²SCAN": 1.369, "LDA": 1.357, "PBE0": 1.372, "ωB97M-V": 1.375, "Hartree–Fock": 1.396, "MP2": 1.365, "CCSD(T)": 1.372, "ZBL": 1.58, "Kr–C": 1.438, "Molière": 1.483}, "formulas'_errors_in_%_of_r²SCAN's_distance": {"ZBL": 15.4, "Kr–C": 5.1, "Molière": 8.3}, "of_the_methods_but_Hartree–Fock": {"spread_in_%_of_r²SCAN's_distance": 1.3, "against_ZBL": "all stop the atoms closer together"}}, {"energy_eV": 100, "distance_Å": {"r²SCAN": 1.139, "LDA": 1.133, "PBE0": 1.14, "ωB97M-V": 1.141, "Hartree–Fock": 1.148, "MP2": 1.139, "CCSD(T)": 1.141, "ZBL": 1.241, "Kr–C": 1.161, "Molière": 1.218}, "formulas'_errors_in_%_of_r²SCAN's_distance": {"ZBL": 9.0, "Kr–C": 1.9, "Molière": 7.0}, "of_the_methods_but_Hartree–Fock": {"spread_in_%_of_r²SCAN's_distance": 0.7, "against_ZBL": "all stop the atoms closer together"}}, {"energy_eV": 300, "distance_Å": {"r²SCAN": 0.908, "LDA": 0.905, "PBE0": 0.908, "ωB97M-V": 0.908, "Hartree–Fock": 0.91, "MP2": 0.909, "CCSD(T)": 0.91, "ZBL": 0.971, "Kr–C": 0.921, "Molière": 0.986}, "formulas'_errors_in_%_of_r²SCAN's_distance": {"ZBL": 7.0, "Kr–C": 1.5, "Molière": 8.6}, "of_the_methods_but_Hartree–Fock": {"spread_in_%_of_r²SCAN's_distance": 0.5, "against_ZBL": "all stop the atoms closer together"}}, {"energy_eV": 1000, "distance_Å": {"r²SCAN": 0.674, "LDA": 0.673, "PBE0": 0.674, "ωB97M-V": 0.674, "Hartree–Fock": 0.674, "ZBL": 0.716, "Kr–C": 0.684, "Molière": 0.743}, "formulas'_errors_in_%_of_r²SCAN's_distance": {"ZBL": 6.2, "Kr–C": 1.5, "Molière": 10.3}, "of_the_methods_but_Hartree–Fock": {"spread_in_%_of_r²SCAN's_distance": 0.2, "against_ZBL": "all stop the atoms closer together"}}, {"energy_eV": 3000, "distance_Å": {"r²SCAN": 0.4987, "LDA": 0.4982, "PBE0": 0.4986, "ωB97M-V": 0.4988, "Hartree–Fock": 0.499, "ZBL": 0.518, "Kr–C": 0.4976, "Molière": 0.54}, "formulas'_errors_in_%_of_r²SCAN's_distance": {"ZBL": 3.9, "Kr–C": -0.2, "Molière": 8.2}, "of_the_methods_but_Hartree–Fock": {"spread_in_%_of_r²SCAN's_distance": 0.1, "against_ZBL": "all stop the atoms closer together"}}]}, "momentum_transfer_cross_section": {"about": "The classical scattering integral of 1 − cos θ over the impact area, at that energy in the centre-of-mass frame, by our own quadrature. A calculated curve counts only where it's positive, so the pair's attraction is left out. The nuclear stopping is the energy that the moving atom loses to one at rest, integrated over the impact area, and so is that area times half its loss in a head-on collision. It's for the elements' mean masses, and leaves out electronic stopping.", "values": [{"energy_eV": 100, "area_Å²": {"r²SCAN": 4.63, "LDA": 4.58, "PBE0": 4.64, "ωB97M-V": 4.65, "Hartree–Fock": 4.71, "MP2": 4.63, "CCSD(T)": 4.65, "ZBL": 5.58, "Kr–C": 4.82, "Molière": 5.24}, "formulas'_errors_in_%_of_r²SCAN's_area": {"ZBL": 20.4, "Kr–C": 4.0, "Molière": 13.1}, "nuclear_stopping": {"Ge on Pt": {"energy_in_the_laboratory_eV": 137, "eV_Å²": {"r²SCAN": 251.0, "ZBL": 303.0}}, "Pt on Ge": {"energy_in_the_laboratory_eV": 369, "eV_Å²": {"r²SCAN": 675.0, "ZBL": 813.0}}}}, {"energy_eV": 300, "area_Å²": {"r²SCAN": 3.06, "LDA": 3.04, "PBE0": 3.06, "ωB97M-V": 3.07, "Hartree–Fock": 3.08, "MP2": 3.07, "CCSD(T)": 3.08, "ZBL": 3.49, "Kr–C": 3.12, "Molière": 3.52}, "formulas'_errors_in_%_of_r²SCAN's_area": {"ZBL": 14.0, "Kr–C": 2.0, "Molière": 15.0}, "nuclear_stopping": {"Ge on Pt": {"energy_in_the_laboratory_eV": 412, "eV_Å²": {"r²SCAN": 498.0, "ZBL": 568.0}}, "Pt on Ge": {"energy_in_the_laboratory_eV": 1106, "eV_Å²": {"r²SCAN": 1340.0, "ZBL": 1530.0}}}}, {"energy_eV": 1000, "area_Å²": {"r²SCAN": 1.73, "LDA": 1.73, "PBE0": 1.73, "ωB97M-V": 1.73, "Hartree–Fock": 1.73, "ZBL": 1.96, "Kr–C": 1.78, "Molière": 2.09}, "formulas'_errors_in_%_of_r²SCAN's_area": {"ZBL": 12.9, "Kr–C": 2.8, "Molière": 20.4}, "nuclear_stopping": {"Ge on Pt": {"energy_in_the_laboratory_eV": 1372, "eV_Å²": {"r²SCAN": 940.0, "ZBL": 1060.0}}, "Pt on Ge": {"energy_in_the_laboratory_eV": 3686, "eV_Å²": {"r²SCAN": 2520.0, "ZBL": 2850.0}}}}, {"energy_eV": 3000, "area_Å²": {"r²SCAN": 0.969, "LDA": 0.967, "PBE0": 0.968, "ωB97M-V": 0.969, "Hartree–Fock": 0.969, "ZBL": 1.07, "Kr–C": 0.979, "Molière": 1.16}, "formulas'_errors_in_%_of_r²SCAN's_area": {"ZBL": 10.0, "Kr–C": 1.0, "Molière": 19.9}, "nuclear_stopping": {"Ge on Pt": {"energy_in_the_laboratory_eV": 4117, "eV_Å²": {"r²SCAN": 1580.0, "ZBL": 1730.0}}, "Pt on Ge": {"energy_in_the_laboratory_eV": 11058, "eV_Å²": {"r²SCAN": 4240.0, "ZBL": 4660.0}}}}]}, "electronic_states": {"about": "In r²SCAN. The screening is the energy as a share of the bare nuclei's repulsion. The spin is the excess of electrons with one spin over those with the other, or 2S. Where S² is well over S(S + 1), the determinant mixes several spin states, and its spin needn't be the true ground state's. Other methods' spins are given where their lowest configuration's differs. A dipole is positive if the second atom's end is. The next configuration's energy is over the lowest's, and is given only where one that was run lies within 1 eV. It has to differ in its numbers of σ, π, δ or φ electrons, or of doubly filled orbitals.", "values": [{"distance_Å": 0.35, "screening": 0.0837, "electrons": "40 σ, 46 π, 20 δ, 4 φ", "spin": 2, "S²": 2.01, "highest_filled_level_eV": -4.06, "dipole_D": -0.12, "starts_tried": 16}, {"distance_Å": 0.4, "screening": 0.0655, "electrons": "40 σ, 46 π, 20 δ, 4 φ", "spin": 2, "S²": 2.01, "highest_filled_level_eV": -3.9, "dipole_D": 0.31, "next_configuration_eV": 0.88, "starts_tried": 16}, {"distance_Å": 0.45, "screening": 0.052, "electrons": "40 σ, 46 π, 20 δ, 4 φ", "spin": 2, "S²": 2.03, "highest_filled_level_eV": -4.49, "dipole_D": -2.84, "starts_tried": 14}, {"distance_Å": 0.5, "screening": 0.0414, "electrons": "40 σ, 46 π, 20 δ, 4 φ", "spin": 2, "S²": 2.02, "highest_filled_level_eV": -4.24, "dipole_D": -4.52, "starts_tried": 12}, {"distance_Å": 0.6, "screening": 0.026, "electrons": "40 σ, 46 π, 20 δ, 4 φ", "spin": 2, "S²": 2.01, "highest_filled_level_eV": -4.11, "dipole_D": -3.62, "starts_tried": 10}, {"distance_Å": 0.7, "screening": 0.0168, "electrons": "40 σ, 46 π, 20 δ, 4 φ", "spin": 2, "S²": 2.01, "highest_filled_level_eV": -4.43, "dipole_D": -2.84, "starts_tried": 10}, {"distance_Å": 0.8, "screening": 0.0113, "electrons": "40 σ, 46 π, 20 δ, 4 φ", "spin": 2, "S²": 2.01, "highest_filled_level_eV": -4.82, "dipole_D": -2.14, "next_configuration_eV": 0.97, "starts_tried": 10}, {"distance_Å": 0.9, "screening": 0.00779, "electrons": "40 σ, 46 π, 20 δ, 4 φ", "spin": 2, "S²": 2.01, "highest_filled_level_eV": -5.05, "dipole_D": -1.36, "next_configuration_eV": 0.93, "starts_tried": 12}, {"distance_Å": 1.0, "screening": 0.00539, "electrons": "40 σ, 46 π, 20 δ, 4 φ", "spin": 2, "S²": 2.01, "highest_filled_level_eV": -4.88, "dipole_D": -0.51, "next_configuration_eV": 0.91, "starts_tried": 15}, {"distance_Å": 1.1, "screening": 0.00369, "electrons": "41 σ, 45 π, 20 δ, 4 φ", "spin": 2, "S²": 2.01, "highest_filled_level_eV": -4.18, "dipole_D": -1.62, "next_configuration_eV": 0.76, "starts_tried": 16}, {"distance_Å": 1.2, "screening": 0.00246, "electrons": "42 σ, 44 π, 20 δ, 4 φ", "spin": 0, "S²": 0.0, "highest_filled_level_eV": -4.19, "dipole_D": -1.83, "spin_in_other_methods": {"Hartree–Fock": 2}, "next_configuration_eV": 0.28, "starts_tried": 27}, {"distance_Å": 1.3, "screening": 0.00159, "electrons": "42 σ, 44 π, 20 δ, 4 φ", "spin": 0, "S²": 0.0, "highest_filled_level_eV": -4.69, "dipole_D": -1.27, "next_configuration_eV": 0.94, "starts_tried": 22}, {"distance_Å": 1.4, "screening": 0.000975, "electrons": "42 σ, 44 π, 20 δ, 4 φ", "spin": 0, "S²": 0.0, "highest_filled_level_eV": -5.0, "dipole_D": -0.91, "starts_tried": 25}, {"distance_Å": 1.5, "screening": 0.000544, "electrons": "42 σ, 44 π, 20 δ, 4 φ", "spin": 0, "S²": 0.0, "highest_filled_level_eV": -5.22, "dipole_D": -0.69, "starts_tried": 25}, {"distance_Å": 1.6, "screening": 0.000242, "electrons": "42 σ, 44 π, 20 δ, 4 φ", "spin": 0, "S²": 0.0, "highest_filled_level_eV": -5.38, "dipole_D": -0.59, "starts_tried": 29}, {"distance_Å": 1.8, "screening": -0.00011, "electrons": "42 σ, 44 π, 20 δ, 4 φ", "spin": 0, "S²": 0.0, "highest_filled_level_eV": -5.54, "dipole_D": -0.65, "starts_tried": 29}, {"distance_Å": 2.0, "screening": -0.000263, "electrons": "42 σ, 44 π, 20 δ, 4 φ", "spin": 0, "S²": 0.0, "highest_filled_level_eV": -5.52, "dipole_D": -0.98, "starts_tried": 31}]}, "convergence_with_the_basis": [{"distance_Å": 0.5, "r²SCAN_eV": {"double_zeta": 3007.7, "triple_zeta": 2974.4, "quadruple_zeta": 2969.5}, "triple_over_quadruple_in_%": 0.2}, {"distance_Å": 0.9, "r²SCAN_eV": {"double_zeta": 314.8, "triple_zeta": 311.1, "quadruple_zeta": 309.3}, "triple_over_quadruple_in_%": 0.6}, {"distance_Å": 1.4, "r²SCAN_eV": {"double_zeta": 25.36, "triple_zeta": 25.03, "quadruple_zeta": 24.89}, "triple_over_quadruple_in_%": 0.5}, {"distance_Å": 1.6, "r²SCAN_eV": {"double_zeta": 5.597, "triple_zeta": 5.443, "quadruple_zeta": 5.389}, "triple_over_quadruple_in_%": 1.0}], "against_VASP": {"about": "How close VASP's PAW files can come. These are other runs than those above: r²SCAN without spin and with Fermi smearing of 0.3 eV, for the pair and its atoms, so that both codes treat spin and occupations alike. The values are free energies. VASP had its PBE-made files, a cubic box of 11 Å and the stated cutoff. Its error is against PySCF with all electrons, and includes those of its frozen cores, its overlapping spheres, its cutoff and its box, and that of PySCF's basis. The box's reached 3.5% in tests with Cs, at 3 eV. VASP's error is given as a percentage only where the all-electron repulsion is over 3 eV. A null is a run that didn't converge or finish, as VASP's may not where its spheres overlap far.", "values": [{"distance_Å": 1.1, "all_electrons_eV": 120.6, "VASP_eV": {"Ge and Pt at 400 eV": 61.62, "Ge_d and Pt_pv at 400 eV": 100.2, "Ge_sv_GW and Pt_sv_GW at 900 eV": 153.2}, "error_in_%": {"Ge and Pt at 400 eV": -48.9, "Ge_d and Pt_pv at 400 eV": -16.9, "Ge_sv_GW and Pt_sv_GW at 900 eV": 27.0}}, {"distance_Å": 1.2, "all_electrons_eV": 73.71, "VASP_eV": {"Ge and Pt at 400 eV": 42.5, "Ge_d and Pt_pv at 400 eV": 61.49, "Ge_sv_GW and Pt_sv_GW at 900 eV": 87.36}, "error_in_%": {"Ge and Pt at 400 eV": -42.3, "Ge_d and Pt_pv at 400 eV": -16.6, "Ge_sv_GW and Pt_sv_GW at 900 eV": 18.5}}, {"distance_Å": 1.3, "all_electrons_eV": 43.98, "VASP_eV": {"Ge and Pt at 400 eV": 28.49, "Ge_d and Pt_pv at 400 eV": 37.56, "Ge_sv_GW and Pt_sv_GW at 900 eV": 49.38}, "error_in_%": {"Ge and Pt at 400 eV": -35.2, "Ge_d and Pt_pv at 400 eV": -14.6, "Ge_sv_GW and Pt_sv_GW at 900 eV": 12.3}}, {"distance_Å": 1.4, "all_electrons_eV": 25.14, "VASP_eV": {"Ge and Pt at 400 eV": 17.94, "Ge_d and Pt_pv at 400 eV": 22.27, "Ge_sv_GW and Pt_sv_GW at 900 eV": 27.13}, "error_in_%": {"Ge and Pt at 400 eV": -28.6, "Ge_d and Pt_pv at 400 eV": -11.4, "Ge_sv_GW and Pt_sv_GW at 900 eV": 7.9}}, {"distance_Å": 1.5, "all_electrons_eV": 13.16, "VASP_eV": {"Ge and Pt at 400 eV": 10.02, "Ge_d and Pt_pv at 400 eV": 12.19, "Ge_sv_GW and Pt_sv_GW at 900 eV": 13.88}, "error_in_%": {"Ge and Pt at 400 eV": -23.8, "Ge_d and Pt_pv at 400 eV": -7.4, "Ge_sv_GW and Pt_sv_GW at 900 eV": 5.4}}, {"distance_Å": 1.6, "all_electrons_eV": 5.571, "VASP_eV": {"Ge and Pt at 400 eV": 4.272, "Ge_d and Pt_pv at 400 eV": 5.408, "Ge_sv_GW and Pt_sv_GW at 900 eV": 5.853}, "error_in_%": {"Ge and Pt at 400 eV": -23.3, "Ge_d and Pt_pv at 400 eV": -2.9, "Ge_sv_GW and Pt_sv_GW at 900 eV": 5.1}}, {"distance_Å": 1.8, "all_electrons_eV": -2.072, "VASP_eV": {"Ge and Pt at 400 eV": -2.276, "Ge_d and Pt_pv at 400 eV": -2.011, "Ge_sv_GW and Pt_sv_GW at 900 eV": -2.007}}, {"distance_Å": 2.0, "all_electrons_eV": -4.622, "VASP_eV": {"Ge and Pt at 400 eV": -4.659, "Ge_d and Pt_pv at 400 eV": -4.614, "Ge_sv_GW and Pt_sv_GW at 900 eV": -4.606}}, {"distance_Å": 2.2, "all_electrons_eV": -5.013, "VASP_eV": {"Ge and Pt at 400 eV": -5.024, "Ge_d and Pt_pv at 400 eV": -5.014, "Ge_sv_GW and Pt_sv_GW at 900 eV": -5.01}}, {"distance_Å": 2.4, "all_electrons_eV": -4.555, "VASP_eV": {"Ge and Pt at 400 eV": -4.553, "Ge_d and Pt_pv at 400 eV": -4.555, "Ge_sv_GW and Pt_sv_GW at 900 eV": -4.556}}]}, "run_times": ["a free atom's levels in PySCF, in r²SCAN and then Hartree–Fock, to choose its frozen core, 2 runs (1 atoms): 3 to 10 s each on 16 vCPUs (AMD EPYC).", "all-electron runs of a free atom in PySCF: a search of its configurations in r²SCAN, and then LDA, PBE0, ωB97M-V, Hartree–Fock, MP2 and CCSD(T), 2 runs (1 atoms): 18 to 421 s each on 16 vCPUs (AMD EPYC).", "all-electron runs of the pair at each distance in PySCF: a search of its configurations in r²SCAN, and then LDA, PBE0, ωB97M-V, Hartree–Fock, MP2 and CCSD(T) (2 atoms): 3,590 s on 32 vCPUs (AMD EPYC).", "a search of the pair's configurations, in all-electron Hartree–Fock in PySCF (2 atoms): 928 s on 32 vCPUs (AMD EPYC).", "all-electron runs of a free atom in PySCF, from each high-spin filling of its s and d orbitals: r²SCAN, LDA, PBE0, ωB97M-V, Hartree–Fock, MP2 and CCSD(T) (1 atoms): 360 s on 16 vCPUs (AMD EPYC).", "all-electron r²SCAN single points without spin in PySCF, of the pair and its atoms (2 atoms): 241 s on 16 vCPUs (AMD EPYC)."]}